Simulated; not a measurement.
{"formula": "Mg5Pd2Ga5", "space_group": "C2/m", "property": "relaxed structure and formation energy", "method": {"name": "r²SCAN", "program": "dft", "known_error": "On alloys and other crystals with few anions or none in our tests, it missed measured formation enthalpies by 0.05 eV per atom and volumes by 1.5% on average. Its competing phases and elements may have used any of our builds. Put on one zero, their energies agreed within 0.13 meV per atom in nine of ten, but about one magnetic run in fifty ended in another state."}, "notes": ["A learned potential took the relaxation's first steps, and DFT finished it. No distortion of lower symmetry was looked for, except any that an order of spins or orbitals brings, so the crystal may be unstable against one.", "The hull is built from a list of measured and predicted phases of these elements, in the same method. Most of those were relaxed by a learned potential and then loosely by DFT, which in a few left the potential's cell as it was.", "In our tests the cohesive energies of 22 transition metals missed by 0.4 eV per atom on average, and a compound carries its elements' errors in proportion.", "The states at the Fermi level are averaged over about 0.1 eV.", "A label such as Mg1 counts that element's sites, in the structure's order.", "The formation energy is relative to hcp Mg, fcc Pd (ferromagnetic in r²SCAN, unlike the real metal; the moments lower that metal by about 10 meV per Pd atom) and α-Ga.", "Our list of phases has no other structure of this formula, so none was compared."], "values": {"formation_energy_eV_per_atom": -0.365, "energy_above_hull_meV_per_atom": 25, "cohesive_energy_eV_per_atom": 2.94, "band_gap_eV": 0.0, "states_at_fermi_level_per_eV_per_atom": 0.27, "unenhanced_sommerfeld_coefficient_mJ_per_K2_per_mol_of_atoms": 0.63, "density_g_per_cm3": 5.24, "volume_Å3_per_atom": 18.02, "magnetic_order": "none", "dimensions_of_bonding": 3, "is_polar": false, "nearest_neighbours_Å": {"Ga–Ga": 2.52, "Pd–Ga": 2.53, "Mg–Pd": 2.72}, "neighbours": {"Mg1": "4 Pd at 2.72 Å, 6 Ga (2 at 2.83 and 4 at 2.99 Å) and 2 Mg at 3.04 Å", "Mg2": "3 Pd (1 at 2.75 and 2 at 3.08 Å), 7 Ga at 2.88 to 3.20 Å and 3 Mg (1 at 3.04, 1 at 3.20 and 1 at 3.37 Å)", "Mg3": "1 Pd at 2.82 Å, 7 Ga at 2.84 to 3.15 Å and 4 Mg (1 at 3.20, 2 at 3.28 and 1 at 3.37 Å)", "Pd": "4 Ga (2 at 2.53, 1 at 2.56 and 1 at 2.71 Å) and 6 Mg at 2.72 to 3.08 Å", "Ga1": "4 Ga (2 at 2.52 and 2 at 2.81 Å) and 8 Mg (4 at 3.15 and 4 at 3.20 Å) [cuboctahedron]", "Ga2": "1 Ga at 2.52 Å, 2 Pd at 2.53 Å and 6 Mg (1 at 2.83, 3 at 2.88 and 2 at 2.91 Å)", "Ga3": "2 Pd at 2.56 and 2.71 Å, 1 Ga at 2.81 Å and 7 Mg at 2.84 to 3.00 Å"}, "shortest_distances_of_other_pairs_Å": {"Pd–Pd": 3.29}, "lowest_mixture_of_other_formulas": [{"formula": "Mg2PdGa3", "space_group": "P6_3/mmc", "share_of_atoms": 0.5, "formation_energy_eV_per_atom": -0.386, "structure_is_from": "Alexandria"}, {"formula": "Mg2PdGa", "space_group": "P6_3/mmc", "share_of_atoms": 0.333, "formation_energy_eV_per_atom": -0.504, "structure_is_from": "OQMD"}, {"formula": "MgGa", "space_group": "Cmcm", "share_of_atoms": 0.167, "formation_energy_eV_per_atom": -0.173, "structure_is_by_analogy": true}], "energy_above_that_mixture_meV_per_atom": 25}, "structure": {"cell": {"a": 14.011, "b": 4.337, "c": 9.418, "beta": 130.91}, "sites": [["Mg", "2a", 0, 0, 0], ["Mg", "4i", 0.1237, 0, 0.8288], ["Mg", "4i", 0.1729, 0, 0.5229], ["Pd", "4i", 0.3547, 0, 0.9195], ["Ga", "2d", 0, 0.5, 0.5], ["Ga", "4i", 0.2656, 0, 0.2277], ["Ga", "4i", 0.4429, 0, 0.7352]], "relaxed_in": "r²SCAN", "before_relaxation": {"source": "a calculated one from the Alexandria database", "space_group": "C2/m", "cell": {"a": 14.119, "b": 4.402, "c": 9.508, "beta": 131.09}, "sites": [["Mg", "2a", 0, 0, 0], ["Mg", "4i", 0.1259, 0, 0.8321], ["Mg", "4i", 0.1728, 0, 0.5199], ["Pd", "4i", 0.3543, 0, 0.9175], ["Ga", "2d", 0, 0.5, 0.5], ["Ga", "4i", 0.2644, 0, 0.2313], ["Ga", "4i", 0.4446, 0, 0.7354]]}}, "notes_on_the_results": {"notes": ["The relaxed crystal is itself among the listed phases, one from Alexandria.", "No moments survive from a start with parallel spins."]}, "run_times": {"relaxation_and_ground_state": ["The learned potential PET-MAD, first guess at the structure, which DFT may not use (12 atoms): 11 s on 4 vCPUs (AMD EPYC).", "r²SCAN single point, 2 runs (12 atoms): 14 s (48 k-points, spin-polarised) and 15 s (160 k-points, light settings) on 4 vCPUs (AMD EPYC).", "r²SCAN single point, 2 runs (12 atoms): 8 s (160 k-points, spin-polarised, light settings) and 10 s (432 k-points) on 16 vCPUs (AMD EPYC).", "r²SCAN relaxation, 2 runs (12 atoms, 6 steps): 14 s (192 k-points) and 24 s (432 k-points) on 16 vCPUs (AMD EPYC).", "r²SCAN single point with band energies (12 atoms, 225 k-points, bands at 309 k-points): 18 s on 16 vCPUs (AMD EPYC).", "Together these used 22 vCPU-minutes."]}}